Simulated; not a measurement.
{"formula": "Cr5CoIr6", "space_group": "Immm", "property": "Mössbauer parameters", "of": {"nucleus": "193Ir"}, "method": {"name": "r²SCAN", "program": "dft", "known_error": "These runs use the DFT code's usual PAW data, as the ground state did."}, "notes": ["The hyperfine field rests on the calculated magnetic order, leaves out its orbital and dipolar parts, which can be as large, and isn't given as a value. It has hardly been tested at this nucleus, and may be several times off.", "Spin–orbit coupling is left out, which can move the gradients at and beside Ir. In our tests it moved some heavy elements' by next to nothing, and Bi's in Bi₂Se₃ by over half.", "The gradients are those of the magnetic state, whose order, uneven filling of the orbitals or slight distortion can give a site a gradient or an asymmetry that the structure's symmetry forbids.", "The remaining notes are on the crystal's structure and ground state.", "r²SCAN puts the magnetic metals Cr, Fe and Co too low in energy beside many of their compounds, so one that has been made can seem unstable, most of all where that element is among its competing phases.", "r²SCAN can give a metal moments that are too large, or that the real one lacks, and can choose the wrong order.", "r²SCAN's large moments on Cr made several metals' volumes over 5% too large in our tests."], "structure": {"cell": {"a": 3.822, "b": 7.34, "c": 11.468}, "sites": [["Cr", "2a", 0, 0, 0], ["Cr", "4i", 0, 0, 0.3311], ["Cr", "4j", 0.5, 0, 0.1625], ["Co", "2d", 0.5, 0, 0.5], ["Ir", "4h", 0, 0.2414, 0.5], ["Ir", "8l", 0, 0.2549, 0.1651]], "relaxed_in": "r²SCAN", "starting_structure": "a calculated one from the Alexandria database"}, "values": {"sites": {"Ir1": {"isomer_shift_mm_per_s": 1.07, "quadrupole_splitting_mm_per_s": 1.39, "Vzz_1e21_V_per_m2": 8.74, "asymmetry": 0.46, "Vzz_axis": "along b", "contact_hyperfine_field_T": null}, "Ir2": {"isomer_shift_mm_per_s": 1.09, "quadrupole_splitting_mm_per_s": 1.45, "Vzz_1e21_V_per_m2": 9.28, "asymmetry": 0.28, "Vzz_axis": "at 41° to its shortest bond (to Co)", "contact_hyperfine_field_T": null}}, "mean_isomer_shift_mm_per_s": 1.08}, "ground_state": {"method": "r²SCAN", "program": "dft", "energy_above_hull_meV_per_atom": 12, "magnetic_order": "antiferromagnetic"}, "notes_on_the_results": {"notes": ["The parameters are for atoms at rest. Velocities are for the γ ray of 73 keV. The splitting has the sign of eQVzz, for the ground level's tabulated quadrupole moment Q of +751 mb (Stone, IAEA, INDC(NDS)-0833, 2021). A site's number counts its element's sites in the structure's order.", "At Ir1 the calculation gives a contact hyperfine field of size 18.2 T.", "At Ir2 the calculation gives a contact hyperfine field of size 9.5 T.", "By Löwdin's projections in the DFT code, Ir1's d orbitals hold 7.96 electrons, and dxy + dx²−y² − (dxz + dyz)/2 − dz² is −0.08, with z along the axis of Vzz; Ir2's d orbitals hold 7.95 electrons, and dxy + dx²−y² − (dxz + dyz)/2 − dz² is −0.07, with z along the axis of Vzz. These counts move charge from anions to cations, so they compare only between sites with like neighbours, and to about 0.03 electron. A positive imbalance makes Vzz more positive, but uneven p orbitals, which aren't counted, often outweigh it.", "The isomer shift is against Ir metal, from the density at the nucleus by a straight line that is fitted to the measured shifts of 7 sites. So few sites make the known error itself unsure, and five of them are complex ions, which we calculated in salts of our own choice."]}, "run_times": {"this_property": ["r²SCAN single point with electric field gradients (24 atoms, 576 k-points, spin-polarised): 3.0 min on 16 vCPUs (Intel Xeon).", "r²SCAN single point with electric field gradients on a coarser k-mesh as a check (24 atoms, 270 k-points, spin-polarised): 46 s on 16 vCPUs (Intel Xeon).", "r²SCAN single point (24 atoms, 270 k-points, spin-polarised): 64 s on 16 vCPUs (AMD EPYC).", "Together these used 78 vCPU-minutes."]}}